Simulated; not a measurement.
{"film": "Rh", "face": "Rh(111)", "precursor": "Rh(hfac)(CO)2", "co_reactants": ["(CH3)3CNH2"], "abbreviations": {"Hhfac": "hexafluoroacetylacetone (enol), C5H2O2F6", "hfac": "hexafluoroacetylacetonate, C5HO2F6"}, "about": "A calculated cycle of thermal atomic layer deposition (ALD), in growth on one face of the film itself, so it says nothing of nucleation on another material. Its values are calculated, and use a measurement only where they say so. The precursor and the process may never have been tried, and volatility wasn't calculated. * marks an adsorbed species, (g) a gas and (s) a solid. Formulas show which atoms are joined, and no multiple bonds.", "caveat": "In rev-vdW-DF2's tests of this slab with Cl, CO and an adatom, a finer k-mesh than the energies' moved an energy of adsorption by up to 0.01 eV (0.6%), a wider cell (where the site was the same) by 0.04 eV (2.1%), and more held layers by 0.06 eV (3.0%), where the percentages are of those energies' mean size. The clean slab has no moment in rev-vdW-DF2, but r²SCAN+rVV10 has a magnetic state that is 3 meV an atom lower, which isn't used.", "series": ["Thermal ALD on Rh(111) with (CH3)3CNH2, in which the metal's precursor changes", "Thermal ALD on Rh(111) from Rh(hfac)(CO)2, in which the co-reactant changes", "Thermal ALD from Rh(hfac)(CO)2 and (CH3)3CNH2, in which the film or its face changes"], "conditions": "Rh(hfac)(CO)2 at 10 Pa for 2 s, then (CH3)3CNH2 at 100 Pa for 10 s, each followed by 5 s in vacuum.", "method": {"slab": "The slab was cut from the crystal at rev-vdW-DF2's lattice (a = 3.811 Å), and is 6.6 Å thick, with its lowest 50% of atoms held.", "dft": "Plane-wave PAW DFT in our DFT code. Each adsorbed fragment and each step was calculated alone on a slab about 11 to 14 Å wide. Learned potentials proposed poses and paths, and rev-vdW-DF2 gave the structures and the adsorbates' harmonic vibrations. r²SCAN+rVV10, optB88-vdW and RPBE are single points on those. optB88-vdW is close kin to rev-vdW-DF2, so their agreement shows little. RPBE has no dispersion, and can leave a molecule unbound on those structures, which acts as a false barrier to its landing, so its kinetics means little for bulky precursors.", "network": "The steps were listed by rule: the loss of each ligand, the scissions of small fragments, chosen transfers of H and of ligands, and the ways to volatile products. A step outside that list may be faster. A metal complex or silane that any of our cycles doses is taken only in the pose in which it lands, even where a step makes it on the face. Some have a form that is lower by 0.2 to about 2 eV, so such a step can be far too slow. A larger ligand breaks down only by the one or two routes that a rough search with the learned potential PET-MAD found easiest, and takes H in one order. That choice matters: for one Ru precursor, adding other cycles' carbon fragments cut the growth 7 to 600 times, and the precursor's own deposition thousands of times.", "rates": "Harmonic transition-state theory, on the adsorbates' own modes less a saddle's lowest, with those under 50 cm⁻¹ raised to that, and ideal gases with their full entropy. There's no tunnelling, and equivalent paths count once. Diffusion and a molecule's landing in its adsorbed state are assumed to have no barrier. An atom joins or leaves a solid, with no barrier, as a bare adatom. On a flat face a lone one usually lies well above the solid, so the last ligand may leave more easily at a real step or island. A metal atom can also do so with one of the face's O, as at a kink, and in a further run with one halogen. Either can give etching, which may or may not be real. Where DFT's layers of a compound film's own elements, or of Al or Zn, gather into islands, atoms also pass straight between those and the solids, which can speed etching as well as growth, though a step's values are a lone adatom's. Other atoms first have to leave theirs.", "simulation": "Our own mean-field rate equations, with 15 sites a nm² and nothing fitted to measurements, ran from the clean face for up to 100 cycles. Residues can go on building up for thousands, so even a growth that isn't marked as still changing may later fall, or stop. By-products never return, one with a metal, Si or B but no C or H leaves no faster than its vapour pressure in that functional allows (where it isn't also a reactant, and the calculated solids and 100 Pa of O2 can make it up; RPBE's is often many powers of ten above the others', and can give false etching), and the face keeps its structure. In a cycle, residues stay on top and block the face, and a solid that their chemical potentials favour is only noted. The precursor was also run by itself, on the steps that all its cycles on this face share, and once more with its metal's carbides, nitrides, oxides and phosphides free to grow and one atomic layer of the film within reach. Any carbon of its own can also become graphite, with no barrier, in a third such run, and in no other. In those three its own O, and its N except on a nitride, are crowded as its other fragments are. No other solid has a surface of its own, so the model can miss the growth of an oxide that ends a real window. The cycles ended sooner only where they repeated exactly, or were very slow to integrate. Any others are marked as still changing if their deposit varied by over 5% plus 0.005 atoms a nm² in the last 30, unless they swing. A swing's mean can depend on the time steps. Bare foreign adatoms that are under 1e-20 a site name no solid, unless the face also holds islands of them, or bare carbon chains.", "crowding": "A fragment's binding weakens as in DFT's layers of it, or of one with the same two or more atoms other than H, and steeply beyond the densest, which a small cell can make too sharp for a large ligand. Any other, and NH3, is raised by the layer's spreading pressure times its van der Waals footprint, and if it's volatile by at most its binding. Any attraction in DFT's layers is left out, unless single atoms gather into islands. A gas with a calculated vapour pressure counts as volatile above 1e-4 Pa, a sharp switch that can itself start or stop the growth. Only this cycle's own layers lend their curves, so another cycle on this face may crowd the same fragment differently. A molecule that may lie on top of the layer takes almost no room, so one that evaporates slowly can pile up past a layer. A metal complex's saddle is raised as its reactants are, and any other by the mean of its two sides. There are no hydrogen bonds between unlike species, so NH3 and H2O are hindered too much. In 5678 of our rev-vdW-DF2 calculations of a fragment or a saddle in a layer of another, made after this rule was chosen, the mean rise was 0.52 eV, and 0.80 eV by this rule, whose mean error was 0.50 eV (77% of the rises' mean size). 40% of those layers were of O, CO, Cl or F, and 75% on pure metals. A full layer can jam, since a step's products need their whole size in it, which can give a false lack of growth. Growth can be very sensitive to those sizes: making one residue 7% smaller cut one cycle's a hundredfold, and giving fragments that differ only in H their own sizes, in place of one, moved some onsets by over 200 K, in several functionals alike. The model also assumes that H crowds only H, that bare metal atoms crowd only each other, that a co-reactant's own O, N, halogen, Si, B, Al or Zn species crowd only each other (but for O beside a halide or oxide precursor), and that all the rest crowd each other. In DFT's layers those groups do crowd each other. The assumption stands in for a real layer's defects and for reactions on top of it, so the groups' amounts can add up to more than a real face holds. One further run has a single group. Where a layer was calculated in two cells, and its lone fragment binds more strongly in the wider one than in the narrower, that gain is left out, as is any smaller repulsion."}, "checks_against_measurements": ["This model missed our pass mark against published processes (70% of each outcome right, and temperatures within 50 K, better than guessing their median and 75% in order). So did an earlier version, whose cases guided its changes. It ran at its own doses, on flat faces, and is fitted to no case, but wasn't built blind to any. Growth counted, self-limited or not, at any temperature that the paper tried, unless one foreign solid stayed favoured. The figures are rev-vdW-DF2's. Its new cases are too few for a pass. Of 6 processes that grew the metal, it grew it in 3, but all of those are just old cases with one more dose. In 6 that grew an oxide or a nitride, it grew no metal, but nothing else either. For 7 precursors, its temperatures of decomposition were a mean 219 K from the published ones (42% of the absolute temperature; +162 K with its sign), or 120 K (23%; +40 K) if their carbon can become graphite, against 85 K for guessing their median. Many of the published ones are only upper bounds, and one is disputed. On the old cases, which are no test of the changes, it grew the metal in 19 of the 24 that did (RPBE in 4, and rev-vdW-DF2 in 2 if every adsorbate crowds every other), and wrongly in 3 of the 11 that didn't. It was off by 78 K (16%; +58 K) in 18 lowest reported temperatures of growth, against 47 K for guessing, and by 267 K (50%; +255 K) in 8 of decomposition, or 126 K (24%; +37 K) with graphite, against 86 K. Temperatures outside 50 to 650 °C count as those ends, and without graphite 9 of the 15 precursors didn't decompose below 650 °C. Most of the processes that grew the metal burn the ligands of Ru, Rh or Ir, and none confirms the model's growth from a chloride, or of a silicide or an aluminide.", "Against the tabulated enthalpies of 26 whole reactions of 12 precursors (halides, carbonyls and RuO₄), for each molecule of precursor, the mean absolute error was 1.57 eV (47% of the mean size) in rev-vdW-DF2, 1.59 (47%) in r²SCAN+rVV10, 1.94 (57%) in optB88-vdW and 1.76 (52%) in RPBE. Every one was too far uphill in every method, so the methods' spread doesn't show this error. VASP repeated three of them in all but RPBE, and was a further 0.05 to 0.36 eV uphill (2% to 13% of the error). In rev-vdW-DF2, 93 differences between them of over 0.3 eV (5.1 on average) were 15% off, and 95% had the right sign. So rev-vdW-DF2 missed our pass mark (0.5 eV and 15%). For 3 that burn two precursors' ligands, the mean absolute error was 5.53 eV (8.9% of the mean size) in rev-vdW-DF2, 4.46 (7.1%) in r²SCAN+rVV10, 5.67 (9.1%) in optB88-vdW and 4.88 (7.8%) in RPBE. So rev-vdW-DF2 missed our pass mark (the same).", "Against 15 barriers of small molecules on Ru, Rh, Ir and NiAl, derived from measurements (three are those of functionals that match molecular beams, one of them RPBE), the mean absolute error was 0.41 eV (46% of the mean size) in rev-vdW-DF2, 0.50 (55%) in r²SCAN+rVV10, 0.35 (39%) in optB88-vdW and 0.16 (18%) in RPBE. On average rev-vdW-DF2 put the 7 from the gas 0.56 eV (77%) too low, the 5 splittings on the surface 0.29 eV (31%) too low and the 3 recombinations 0.28 eV (22%) too high. In rev-vdW-DF2, 29 differences between them of over 0.2 eV (0.87 on average) were 58% off, and 86% had the right sign. So rev-vdW-DF2 missed our pass mark (0.2 eV and 25%, with differences under 50% off and 85% right in sign). RPBE met it. Trends between faces are barely tested. No measured case had a halogen, a precursor or a large ligand, or was on Mo or a silicide.", "Against 9 binding energies of H, O and small molecules on Ru, Rh and Ir, derived from measurements, the mean absolute error was 0.33 eV (29% of the mean size) in rev-vdW-DF2, 0.49 (43%) in r²SCAN+rVV10, 0.33 (29%) in optB88-vdW and 0.29 (25%) in RPBE. In rev-vdW-DF2, all of them were too strong. RPBE's error is mostly that of NH₃ and two alkanes, which it binds too weakly or not at all. In rev-vdW-DF2, 7 differences between them of over 0.2 eV (0.61 on average) were 25% off, and 100% had the right sign. So rev-vdW-DF2 missed our pass mark (0.2 eV and 25%, with differences under 50% off and 85% right in sign). Trends between faces are barely tested. No measured case had a halogen, a precursor or a large ligand, or was on Mo or a compound."], "this_network": {"fragments": 106, "steps": {"with a saddle": 162, "with an estimated top": 1, "dropped, since a fragment of theirs falls apart by itself": 1}, "layers": 18}, "how_steps_are_given": "Each functional's list is the reaction energy and the barrier (electronic, in eV), and log10 of the rate constant per second at 200, 300 and 400 °C. All are for the bare face, and count from reactants that lie apart, so crowding changes them. A rate is the constant times each reactant's coverage, and a landing's is for one site at its dose's pressure. The bonds and the prefactor are rev-vdW-DF2's, and the prefactor goes with the electronic barrier at 300 °C. The lists of fastest steps rank only scissions, chosen transfers and desorption, and not additions or most other reverse steps, which may be faster.", "cycle": {"simulation": "rev-vdW-DF2's at 650 °C", "outcome": "self-limited growth, with solid C favoured", "its last cycle's balance for each Rh atom, to two figures, without traces but with side reactions, which an endless supply of gas can make huge": "Rh(hfac)(CO)2(g) + 43 (CH3)3CNH2(g) → Rh(s) + 67 C2H2(g) + 43 HCN(g) + 4 CO(g) + 150 H2(g) + 6 HF(g)", "route": "One closed route along that cycle's net flows, for one unit of Rh. Others run beside it, so its net reaction needn't be the balance.", "net": {"reaction": "Rh(hfac)(CO)2(g) + 8/7 (CH3)3CNH2(g) → Rh(s) + 45/14 C2H2(g) + 8/7 HCN(g) + 4 CO(g) + 6 HF(g)", "electronic energy, and free energy at 200, 300 and 400 °C with each gas at 1 bar, in eV": {"rev-vdW-DF2": [12.09, 2.06, 0.18, -1.69], "r²SCAN+rVV10": [13.4, 3.37, 1.49, -0.39], "optB88-vdW": [11.76, 1.73, -0.15, -2.03], "RPBE": [9.77, -0.26, -2.13, -4.01]}, "agreement": "The functionals disagree on the sign at 300 °C, where they differ by up to 3.62 eV, or 367% of its mean size.", "by_other_methods": {"about": "Enthalpy at 298 K, partly from measurement. The gases and the solid's free atoms are in each method, in Gaussians, with rev-vdW-DF2's vibrations. The atoms condense by their elements' measured enthalpies of sublimation (CRC Handbook, 2000), and a compound forms from its elements in rev-vdW-DF2. It has no spin–orbit coupling, whose lowering of a heavy atom would put deposition further downhill. No rate or simulation uses it. Against the tabulated enthalpies of 12 reductions of gaseous halides and oxides by H₂, the mean absolute error was 0.46 eV (20% of the mean size) in ωB97M-V, 0.55 (23%) in ωB97M(2) and 0.35 (15%) in CCSD(T). So ωB97M-V missed our pass mark (0.5 eV and 15%). On the 26 reactions by which the slabs' methods were checked, the mean absolute error was 0.72 eV (21% of the mean size) in ωB97M-V, 0.85 (25%) in ωB97M(2) and 0.32 (9.4%) in CCSD(T). On the 3 that burn ligands, the mean absolute error was 1.68 eV (2.7% of the mean size) in ωB97M-V, 1.68 (2.7%) in ωB97M(2) and 0.32 (2.1%) in CCSD(T) (on the 1 that gave a value). No scored case had Rh or Ir.", "enthalpy_at_25_°C_eV": {"CCSD(T)": 8.35, "ωB97M-V": 9.0, "ωB97M(2)": 9.13}}}, "doses": [{"dose": "Rh(hfac)(CO)2", "sum": "Rh(hfac)(CO)2(g) + 2 C* → Rh(s) + 4 CO(g) + HF(g) + 5 CF*", "steps": [{"step": "Rh(hfac)(CO)2(g) → Rh(hfac)(CO)2*", "rev-vdW-DF2": [-3.38, 0.0, 3.6, 3.6, 3.5], "r²SCAN+rVV10": [-4.25, 0.0, 3.6, 3.6, 3.5], "optB88-vdW": [-3.41, 0.0, 3.6, 3.6, 3.5], "RPBE": [-0.41, 0.0, 1.5, 0.8, 0.3]}, {"step": "Rh(hfac)(CO)2* → Rh(hfac)(CO)* + CO*", "rev-vdW-DF2": [0.09, 0.4, 9.3, 10.0, 10.6], "r²SCAN+rVV10": [0.2, 0.44, 8.9, 9.7, 10.3], "optB88-vdW": [0.09, 0.38, 9.5, 10.2, 10.7], "RPBE": [-0.15, 0.27, 10.7, 11.2, 11.6], "bonds_at_the_saddle": "Rh–C 2.93 Å", "log10_prefactor": 13.5}, {"step": "Rh(hfac)(CO)* → Rh(hfac)* + CO*", "rev-vdW-DF2": [0.26, 0.46, 7.9, 8.7, 9.3], "r²SCAN+rVV10": [0.28, 0.48, 7.7, 8.6, 9.2], "optB88-vdW": [0.31, 0.51, 7.4, 8.3, 8.9], "RPBE": [0.29, 0.56, 6.8, 7.8, 8.5], "bonds_at_the_saddle": "Rh–O 2.78 Å", "log10_prefactor": 12.8}, {"step": "Rh(hfac)* → Rh* + hfac*", "rev-vdW-DF2": [0.09, 0.37, 8.2, 8.9, 9.4], "r²SCAN+rVV10": [0.03, 0.32, 8.7, 9.3, 9.7], "optB88-vdW": [0.15, 0.41, 7.7, 8.5, 9.0], "RPBE": [0.21, 0.54, 6.4, 7.4, 8.1], "bonds_at_the_saddle": "Rh–O 2.72 Å", "log10_prefactor": 12.1}, {"step": "hfac* → CF3C(O)CC(CF3)O* + H*", "rev-vdW-DF2": [0.19, 0.84, 6.0, 7.4, 8.3], "r²SCAN+rVV10": [0.27, 0.91, 5.3, 6.8, 7.8], "optB88-vdW": [0.23, 0.94, 5.0, 6.5, 7.6], "RPBE": [-0.14, 0.83, 6.2, 7.5, 8.4], "bonds_at_the_saddle": "C–H 1.66 Å", "log10_prefactor": 14.8}, {"step": "CF3C(O)CC(CF3)O* → CC(CF3)O* + CF3CO*", "rev-vdW-DF2": [-0.26, 0.64, 6.4, 7.5, 8.3], "r²SCAN+rVV10": [-0.39, 0.61, 6.8, 7.8, 8.5], "optB88-vdW": [-0.15, 0.74, 5.4, 6.7, 7.6], "RPBE": [-0.13, 0.85, 4.2, 5.6, 6.7], "bonds_at_the_saddle": "C–C 1.95 Å", "log10_prefactor": 13.1}, {"step": "CC(CF3)O* → CF3CO* + C*", "rev-vdW-DF2": [-0.1, 0.69, 6.0, 7.2, 8.1], "r²SCAN+rVV10": [-0.23, 0.67, 6.2, 7.4, 8.2], "optB88-vdW": [-0.08, 0.71, 5.8, 7.0, 7.9], "RPBE": [0.02, 0.7, 5.9, 7.1, 8.0], "bonds_at_the_saddle": "C–C 2.03 Å", "log10_prefactor": 13.3}, {"step": "CF3CO* → CF3* + CO*", "times": "2", "rev-vdW-DF2": [-0.88, 1.38, -0.8, 1.7, 3.5], "r²SCAN+rVV10": [-0.92, 1.41, -1.0, 1.5, 3.3], "optB88-vdW": [-0.89, 1.4, -0.9, 1.6, 3.4], "RPBE": [-0.99, 1.37, -0.7, 1.8, 3.6], "bonds_at_the_saddle": "C–C 2.02 Å", "log10_prefactor": 13.9}, {"step": "CF3* → CF2* + F*", "times": "2", "rev-vdW-DF2": [-0.09, 0.35, 9.2, 9.8, 10.3], "r²SCAN+rVV10": [-0.21, 0.34, 9.3, 9.9, 10.3], "optB88-vdW": [-0.09, 0.34, 9.3, 9.9, 10.4], "RPBE": [0.11, 0.45, 8.1, 8.9, 9.5], "bonds_at_the_saddle": "C–F 1.94 Å", "log10_prefactor": 12.9}, {"step": "CF2* → CF* + F*", "times": "2", "rev-vdW-DF2": [-0.68, 0.38, 9.0, 9.7, 10.2], "r²SCAN+rVV10": [-0.83, 0.38, 9.0, 9.7, 10.2], "optB88-vdW": [-0.67, 0.36, 9.2, 9.8, 10.3], "RPBE": [-0.57, 0.43, 8.5, 9.2, 9.8], "bonds_at_the_saddle": "F–C 1.85 Å", "log10_prefactor": 13.0}, {"step": "CO* → CO(g)", "times": "4", "rev-vdW-DF2": [2.1, 2.1, -5.7, -1.9, 0.7], "r²SCAN+rVV10": [2.3, 2.3, -7.8, -3.7, -0.8], "optB88-vdW": [2.0, 2.0, -4.6, -1.0, 1.5], "RPBE": [1.58, 1.58, -0.2, 2.7, 4.6], "log10_prefactor": 16.6}, {"step": "C* + F* → CF*", "times": "3", "rev-vdW-DF2": [-0.44, 1.05, 1.6, 3.5, 4.9], "r²SCAN+rVV10": [-0.21, 1.28, -0.8, 1.5, 3.2], "optB88-vdW": [-0.41, 1.06, 1.5, 3.4, 4.8], "RPBE": [-0.61, 0.95, 2.6, 4.4, 5.6], "bonds_at_the_saddle": "C–F 1.92 Å", "log10_prefactor": 12.8}, {"step": "F* + H* → HF*", "rev-vdW-DF2": [0.21, 0.78, 6.0, 7.4, 8.3], "r²SCAN+rVV10": [0.47, 0.97, 3.9, 5.6, 6.9], "optB88-vdW": [0.2, 0.79, 5.9, 7.3, 8.3], "RPBE": [-0.13, 0.68, 7.0, 8.2, 9.0], "bonds_at_the_saddle": "F–H 1.39 Å", "log10_prefactor": 14.2}, {"step": "HF* → HF(g)", "rev-vdW-DF2": [0.19, 0.19, 11.6, 11.8, 12.0], "r²SCAN+rVV10": [0.25, 0.25, 11.0, 11.3, 11.5], "optB88-vdW": [0.21, 0.21, 11.4, 11.6, 11.8], "RPBE": [0.05, 0.05, 13.0, 13.0, 13.0], "log10_prefactor": 13.5}, {"step": "Rh* → Rh(s)", "reaction_energy_eV": {"rev-vdW-DF2": -1.55, "r²SCAN+rVV10": -1.62, "optB88-vdW": -1.47, "RPBE": -1.36}}]}, {"dose": "(CH3)3CNH2", "sum": "8/7 (CH3)3CNH2(g) + 5 CF* → 45/14 C2H2(g) + 8/7 HCN(g) + 5 HF(g) + 2 C*", "steps": [{"step": "(CH3)3CNH2(g) → (CH3)3CNH2*", "times": "8/7", "rev-vdW-DF2": [-1.44, 0.0, 5.0, 4.9, 4.9], "r²SCAN+rVV10": [-1.67, 0.0, 5.0, 4.9, 4.9], "optB88-vdW": [-1.51, 0.0, 5.0, 4.9, 4.9], "RPBE": [-0.32, 0.0, 3.5, 3.2, 2.9]}, {"step": "(CH3)3CNH2* → CH3C(CH2)(CH3)NH2* + H*", "times": "8/7", "rev-vdW-DF2": [-0.02, 0.64, 6.9, 7.9, 8.6], "r²SCAN+rVV10": [-0.12, 0.6, 7.3, 8.2, 8.9], "optB88-vdW": [0.07, 0.75, 5.7, 6.9, 7.7], "RPBE": [0.28, 0.92, 4.0, 5.5, 6.5], "bonds_at_the_saddle": "C–H 1.52 Å", "log10_prefactor": 13.5}, {"step": "CH3C(CH2)(CH3)NH2* → CH3C(CH)(CH3)NH2* + H*", "times": "8/7", "rev-vdW-DF2": [-0.26, 0.33, 10.4, 10.8, 11.2], "r²SCAN+rVV10": [-0.33, 0.29, 10.8, 11.2, 11.4], "optB88-vdW": [-0.15, 0.44, 9.2, 9.9, 10.3], "RPBE": [-0.12, 0.47, 8.9, 9.6, 10.1], "bonds_at_the_saddle": "C–H 1.57 Å", "log10_prefactor": 13.7}, {"step": "CH3C(CH)(CH3)NH2* → CH3C(C)(CH3)NH2* + H*", "times": "8/7", "rev-vdW-DF2": [-0.3, 0.32, 10.7, 11.2, 11.4], "r²SCAN+rVV10": [-0.38, 0.29, 11.0, 11.4, 11.7], "optB88-vdW": [-0.2, 0.39, 9.9, 10.5, 10.9], "RPBE": [-0.22, 0.41, 9.8, 10.4, 10.8], "bonds_at_the_saddle": "C–H 1.53 Å", "log10_prefactor": 14.0}, {"step": "CH3C(C)(CH3)NH2* → CH3C(C)CH3* + NH2*", "times": "8/7", "rev-vdW-DF2": [-0.24, 1.06, 4.6, 6.4, 7.7], "r²SCAN+rVV10": [-0.32, 1.16, 3.5, 5.5, 6.9], "optB88-vdW": [-0.25, 0.97, 5.5, 7.2, 8.3], "RPBE": [-0.17, 0.96, 5.6, 7.2, 8.4], "bonds_at_the_saddle": "C–N 2.56 Å", "log10_prefactor": 15.7}, {"step": "CH3C(C)CH3* → CH3C(C)CH2* + H*", "times": "8/7", "rev-vdW-DF2": [0.03, 0.7, 6.5, 7.6, 8.4], "r²SCAN+rVV10": [-0.02, 0.69, 6.7, 7.7, 8.5], "optB88-vdW": [0.11, 0.8, 5.5, 6.8, 7.7], "RPBE": [0.2, 0.86, 4.8, 6.2, 7.2], "bonds_at_the_saddle": "C–H 1.54 Å", "log10_prefactor": 13.8}, {"step": "CH3C(C)CH2* → CH3C(C)CH* + H*", "times": "8/7", "rev-vdW-DF2": [-0.02, 0.52, 8.8, 9.6, 10.2], "r²SCAN+rVV10": [-0.12, 0.47, 9.4, 10.1, 10.6], "optB88-vdW": [0.09, 0.63, 7.6, 8.6, 9.3], "RPBE": [0.07, 0.61, 7.9, 8.8, 9.5], "bonds_at_the_saddle": "C–H 1.58 Å", "log10_prefactor": 14.2}, {"step": "CH3C(C)CH* → CH3C(C)C* + H*", "times": "8/7", "rev-vdW-DF2": [0.2, 0.72, 6.6, 7.7, 8.5], "r²SCAN+rVV10": [0.15, 0.72, 6.7, 7.8, 8.6], "optB88-vdW": [0.28, 0.81, 5.7, 7.0, 7.9], "RPBE": [0.26, 0.8, 5.8, 7.1, 8.0], "bonds_at_the_saddle": "C–H 1.63 Å", "log10_prefactor": 14.1}, {"step": "CH3C(C)C* → CH3CC* + C*", "times": "8/7", "rev-vdW-DF2": [0.06, 1.07, 2.7, 4.6, 6.0], "r²SCAN+rVV10": [-0.09, 1.06, 2.7, 4.7, 6.0], "optB88-vdW": [0.11, 1.07, 2.7, 4.6, 6.0], "RPBE": [0.15, 1.09, 2.4, 4.4, 5.8], "bonds_at_the_saddle": "C–C 2.13 Å", "log10_prefactor": 14.0}, {"step": "CH3CC* → CH3C* + C*", "times": "8/7", "rev-vdW-DF2": [-0.58, 0.71, 5.2, 6.5, 7.4], "r²SCAN+rVV10": [-0.7, 0.67, 5.6, 6.8, 7.7], "optB88-vdW": [-0.57, 0.7, 5.3, 6.5, 7.4], "RPBE": [-0.54, 0.72, 5.1, 6.4, 7.3], "bonds_at_the_saddle": "C–C 2.32 Å", "log10_prefactor": 12.7}, {"step": "CH3C* → CH2C* + H*", "times": "8/7", "rev-vdW-DF2": [0.23, 0.87, 4.5, 5.9, 6.9], "r²SCAN+rVV10": [0.14, 0.82, 5.0, 6.4, 7.3], "optB88-vdW": [0.3, 0.96, 3.5, 5.1, 6.2], "RPBE": [0.42, 1.05, 2.5, 4.3, 5.5], "bonds_at_the_saddle": "C–H 1.61 Å", "log10_prefactor": 13.6}, {"step": "CH2C* → CHC* + H*", "times": "8/7", "rev-vdW-DF2": [0.33, 1.2, 2.2, 4.2, 5.6], "r²SCAN+rVV10": [0.25, 1.17, 2.6, 4.5, 5.8], "optB88-vdW": [0.46, 1.34, 0.8, 3.0, 4.6], "RPBE": [0.49, 1.34, 0.8, 3.0, 4.6], "bonds_at_the_saddle": "C–H 1.48 Å", "log10_prefactor": 14.8}, {"step": "CF* → C* + F*", "times": "5", "rev-vdW-DF2": [0.44, 1.49, -2.4, 0.3, 2.2], "r²SCAN+rVV10": [0.21, 1.49, -2.4, 0.3, 2.2], "optB88-vdW": [0.41, 1.47, -2.2, 0.5, 2.4], "RPBE": [0.61, 1.56, -3.2, -0.3, 1.7], "bonds_at_the_saddle": "C–F 1.92 Å", "log10_prefactor": 13.4}, {"step": "NH2* → NH* + H*", "times": "8/7", "rev-vdW-DF2": [-0.28, 0.91, 5.2, 6.6, 7.6], "r²SCAN+rVV10": [-0.34, 0.91, 5.1, 6.5, 7.6], "optB88-vdW": [-0.22, 0.98, 4.4, 6.0, 7.1], "RPBE": [-0.19, 1.01, 4.0, 5.7, 6.8], "bonds_at_the_saddle": "N–H 1.41 Å", "log10_prefactor": 14.6}, {"step": "NH* → H* + N*", "times": "8/7", "rev-vdW-DF2": [0.08, 1.17, 2.4, 4.3, 5.7], "r²SCAN+rVV10": [-0.01, 1.18, 2.2, 4.2, 5.6], "optB88-vdW": [0.15, 1.23, 1.8, 3.8, 5.3], "RPBE": [0.13, 1.2, 2.0, 4.0, 5.4], "bonds_at_the_saddle": "N–H 1.46 Å", "log10_prefactor": 14.6}, {"step": "CHC* + H* → C2H2*", "times": "8/7", "rev-vdW-DF2": [-0.27, 0.7, 6.0, 7.3, 8.3], "r²SCAN+rVV10": [-0.17, 0.75, 5.4, 6.8, 7.8], "optB88-vdW": [-0.4, 0.7, 6.0, 7.3, 8.3], "RPBE": [-0.39, 0.7, 6.0, 7.3, 8.2], "bonds_at_the_saddle": "C–H 1.61 Å", "log10_prefactor": 13.5}, {"step": "C* + H* → CH*", "times": "29/7", "rev-vdW-DF2": [-0.28, 0.74, 5.5, 6.9, 7.8], "r²SCAN+rVV10": [-0.17, 0.82, 4.7, 6.2, 7.3], "optB88-vdW": [-0.35, 0.74, 5.5, 6.9, 7.9], "RPBE": [-0.37, 0.73, 5.6, 7.0, 8.0], "bonds_at_the_saddle": "C–H 1.61 Å", "log10_prefactor": 13.4}, {"step": "2 CH* → C2H2*", "times": "29/14", "rev-vdW-DF2": [0.46, 1.14, 0.6, 2.8, 4.3], "r²SCAN+rVV10": [0.57, 1.21, -0.1, 2.1, 3.7], "optB88-vdW": [0.4, 1.13, 0.7, 2.9, 4.4], "RPBE": [0.4, 1.13, 0.8, 2.9, 4.4], "bonds_at_the_saddle": "C–C 2.31 Å", "log10_prefactor": 12.8}, {"step": "C2H2* → C2H2(g)", "times": "45/14", "rev-vdW-DF2": [2.86, 2.86, -13.0, -7.8, -4.2], "r²SCAN+rVV10": [3.15, 3.15, -16.1, -10.4, -6.4], "optB88-vdW": [2.71, 2.71, -11.5, -6.6, -3.1], "RPBE": [2.1, 2.1, -5.0, -1.2, 1.5], "log10_prefactor": 17.3}, {"step": "C* + N* → CN*", "times": "8/7", "rev-vdW-DF2": [0.47, 1.88, -6.2, -2.8, -0.4], "r²SCAN+rVV10": [0.58, 2.05, -8.1, -4.3, -1.6], "optB88-vdW": [0.36, 1.87, -6.2, -2.8, -0.3], "RPBE": [0.3, 1.81, -5.5, -2.2, 0.2], "bonds_at_the_saddle": "C–N 1.84 Å", "log10_prefactor": 13.7}, {"step": "CN* + H* → HCN*", "times": "8/7", "rev-vdW-DF2": [-0.02, 0.82, 4.6, 6.1, 7.2], "r²SCAN+rVV10": [0.11, 0.87, 4.0, 5.6, 6.8], "optB88-vdW": [-0.05, 0.84, 4.4, 5.9, 7.0], "RPBE": [-0.04, 0.81, 4.6, 6.1, 7.2], "bonds_at_the_saddle": "C–H 1.44 Å", "log10_prefactor": 13.3}, {"step": "HCN* → HCN(g)", "times": "8/7", "rev-vdW-DF2": [1.53, 1.53, 0.9, 3.6, 5.5], "r²SCAN+rVV10": [1.79, 1.79, -1.9, 1.4, 3.6], "optB88-vdW": [1.42, 1.42, 2.1, 4.7, 6.4], "RPBE": [0.79, 0.79, 8.8, 10.2, 11.1], "log10_prefactor": 17.1}, {"step": "F* + H* → HF*", "times": "5", "values": "as above"}, {"step": "HF* → HF(g)", "times": "5", "values": "as above"}]}]}, "competing_reactions": {"fastest_steps_of_each_reactant_and_ligand": {"Rh(hfac)(CO)2*": [{"step": "Rh(hfac)(CO)2* → Rh(hfac)(CO)* + CO*", "values": "as above"}, {"step": "Rh(hfac)(CO)2* → Rh(CO)2* + hfac*", "rev-vdW-DF2": [0.13, 0.87, 3.9, 5.5, 6.6], "r²SCAN+rVV10": [0.09, 0.89, 3.7, 5.3, 6.4], "optB88-vdW": [0.23, 0.9, 3.6, 5.2, 6.4], "RPBE": [0.11, 0.88, 3.8, 5.4, 6.5], "bonds_at_the_saddle": "Rh–O 2.37 Å", "log10_prefactor": 13.1}, {"step": "Rh(hfac)(CO)2* → Rh(CF3C(O)CC(CF3)O)(CO)2* + H*", "rev-vdW-DF2": [0.29, 1.36, 0.4, 2.7, 4.3], "r²SCAN+rVV10": [0.29, 1.48, -0.8, 1.7, 3.5], "optB88-vdW": [0.41, 1.49, -0.9, 1.6, 3.4], "RPBE": [0.26, 1.28, 1.3, 3.4, 5.0], "bonds_at_the_saddle": "C–H 1.58 Å", "log10_prefactor": 14.7}, {"step": "Rh(hfac)(CO)2* → Rh(hfac)(CO)2(g)", "rev-vdW-DF2": [3.38, 3.38, -16.6, -10.3, -5.9], "r²SCAN+rVV10": [4.25, 4.25, -25.9, -17.9, -12.4], "optB88-vdW": [3.41, 3.41, -16.9, -10.5, -6.1], "RPBE": [0.41, 0.41, 13.0, 13.1, 13.1], "log10_prefactor": 19.5}], "(CH3)3CNH2*": [{"step": "(CH3)3CNH2* → CH3C(CH2)(CH3)NH2* + H*", "values": "as above"}, {"step": "(CH3)3CNH2* → (CH3)3CNH2(g)", "rev-vdW-DF2": [1.44, 1.44, 2.5, 5.0, 6.7], "r²SCAN+rVV10": [1.67, 1.67, 0.0, 3.0, 5.0], "optB88-vdW": [1.51, 1.51, 1.7, 4.4, 6.2], "RPBE": [0.32, 0.32, 13.0, 13.1, 13.1], "log10_prefactor": 17.6}], "CO*": [{"step": "CO* → CO(g)", "values": "as above"}, {"step": "CO* → C* + O*", "rev-vdW-DF2": [0.96, 2.8, -16.9, -11.8, -8.2], "r²SCAN+rVV10": [0.79, 2.83, -17.2, -12.1, -8.4], "optB88-vdW": [1.0, 2.84, -17.4, -12.2, -8.5], "RPBE": [1.24, 3.04, -19.5, -13.9, -10.0], "bonds_at_the_saddle": "C–O 1.86 Å", "log10_prefactor": 12.8}], "hfac*": [{"step": "hfac* → CHC(CF3)O* + CF3CO*", "rev-vdW-DF2": [-0.02, 0.72, 6.4, 7.7, 8.6], "r²SCAN+rVV10": [-0.02, 0.78, 5.7, 7.1, 8.1], "optB88-vdW": [0.06, 0.77, 5.8, 7.2, 8.2], "RPBE": [-0.26, 0.6, 7.7, 8.8, 9.5], "bonds_at_the_saddle": "C–C 1.93 Å", "log10_prefactor": 14.0}, {"step": "hfac* → CF3C(O)CC(CF3)O* + H*", "values": "as above"}]}, "the_precursor_alone": {"about": "One dose and purge of the precursor on the clean face at 400 °C, in rev-vdW-DF2's simulation.", "gases_given_off_less_taken_up_per_nm2": {"CO(g)": 10, "Rh(hfac)(CO)2(g)": -3.1, "CF3CHO(g)": 2.0, "HF(g)": 0.38, "H2(g)": 0.37}, "left_on_each_nm2": {"CF*": 5.8, "F*": 2.0, "CF3*": 1.5}, "one_of_its_routes": "Rh(hfac)(CO)2(g) → Rh(s) + CF3CHO(g) + 1/2 CF3* + 3 CO(g) + 3/2 CF*", "steps": [{"step": "Rh(hfac)(CO)2(g) → Rh(hfac)(CO)2*", "values": "as above"}, {"step": "Rh(hfac)(CO)2* → Rh(hfac)(CO)* + CO*", "values": "as above"}, {"step": "Rh(hfac)(CO)* → Rh(CO)* + hfac*", "rev-vdW-DF2": [0.21, 5.8, 7.0, 7.9], "r²SCAN+rVV10": [0.14, 0.6, 6.5, 7.6, 8.3], "optB88-vdW": [0.28, 0.72, 5.1, 6.4, 7.4], "RPBE": [0.25, 0.81, 4.2, 5.7, 6.7], "bonds_at_the_saddle": "Rh–O 2.77 Å", "log10_prefactor": 12.8}, {"step": "hfac* → CF3C(O)CC(CF3)O* + H*", "values": "as above"}, {"step": "CF3C(O)CC(CF3)O* → CC(CF3)O* + CF3CO*", "values": "as above"}, {"step": "CC(CF3)O* → CF3CO* + C*", "values": "as above"}, {"step": "CF3CO* + H* → CF3CHO*", "rev-vdW-DF2": [0.45, 0.7, 4.9, 6.3, 7.2], "r²SCAN+rVV10": [0.49, 0.74, 4.5, 5.9, 6.9], "optB88-vdW": [0.36, 0.69, 5.0, 6.3, 7.3], "RPBE": [0.43, 0.67, 5.2, 6.5, 7.4], "bonds_at_the_saddle": "C–H 1.38 Å", "log10_prefactor": 12.4}, {"step": "CF3CHO* → CF3CHO(g)", "rev-vdW-DF2": [1.24, 1.24, 5.6, 7.7, 9.2], "r²SCAN+rVV10": [1.63, 1.63, 1.5, 4.4, 6.4], "optB88-vdW": [1.29, 1.29, 5.1, 7.4, 8.9], "RPBE": [0.15, 0.15, 13.0, 13.1, 13.1], "log10_prefactor": 18.7}, {"step": "CF3CO* → CF3* + CO*", "values": "as above"}, {"step": "CF3* → CF2* + F*", "times": "1/2", "values": "as above"}, {"step": "Rh(CO)* → Rh* + CO*", "rev-vdW-DF2": [0.14, 0.35, 9.2, 9.9, 10.3], "r²SCAN+rVV10": [0.17, 0.31, 9.6, 10.2, 10.6], "optB88-vdW": [0.18, 0.34, 9.3, 9.9, 10.4], "RPBE": [0.25, 0.42, 8.5, 9.3, 9.8], "bonds_at_the_saddle": "Rh–C 2.54 Å", "log10_prefactor": 12.9}, {"step": "CF2* → CF* + F*", "times": "1/2", "values": "as above"}, {"step": "CO* → CO(g)", "times": "3", "values": "as above"}, {"step": "C* + F* → CF*", "values": "as above"}, {"step": "Rh* → Rh(s)", "values": "as above"}]}, "by_thermodynamics": {"about": "Each reactant's most favourable overall reaction by itself or with the film, whatever its rate, among the calculated solids and this network's gases, by rev-vdW-DF2's free energy at 300 °C.", "Rh(hfac)(CO)2": {"reaction": "Rh(hfac)(CO)2(g) → RhF3(s) + 4 C(s) + CHF3(g) + 2 CO2(g)", "electronic energy, and free energy at 200, 300 and 400 °C with each gas at 1 bar, in eV": {"rev-vdW-DF2": [-2.44, -3.49, -3.69, -3.89], "r²SCAN+rVV10": [-2.92, -3.97, -4.17, -4.37], "optB88-vdW": [-2.77, -3.82, -4.02, -4.22], "RPBE": [-1.55, -2.6, -2.8, -3.0]}, "agreement": "The functionals agree on the sign at 300 °C, where they differ by up to 1.37 eV, or 37% of its mean size."}, "(CH3)3CNH2": {"reaction": "(CH3)3CNH2(g) → 5/4 C(s) + 1/2 N2(g) + 11/4 CH4(g)", "electronic energy, and free energy at 200, 300 and 400 °C with each gas at 1 bar, in eV": {"rev-vdW-DF2": [-0.53, -2.19, -2.48, -2.77], "r²SCAN+rVV10": [-0.49, -2.15, -2.44, -2.73], "optB88-vdW": [-0.62, -2.29, -2.58, -2.87], "RPBE": [-0.92, -2.58, -2.88, -3.17]}, "agreement": "The functionals agree on the sign at 300 °C, where they differ by up to 0.44 eV, or 17% of its mean size."}}, "decomposition_in_the_gas": {"method": "Single points in Gaussian bases in our DFT code, on PBE0-D3(BJ) structures, for the single steps that a search with the learned potential OrbMol-v2 found likeliest. Saddles have transition-state theory's rates, and bonds that break without one a ceiling, from rejoining at every collision. The rates are for 10 Pa of the vapour in 100 Pa of N2, and are forward ones alone, so less is lost where the products rejoin. Surfaces, chains and routes of several steps aren't counted, and can be far faster. Against 5 measured rates of silanes' and aluminium alkyls' eliminations at high pressure, the rates were off by a mean factor of 18.1 in ωB97M-V, 19.8 in PBE0-D3(BJ) and 86.0 in r²SCAN-D4. As free-energy barriers, in ωB97M-V, 8 differences between them of over 0.2 eV (0.68 on average) were 29% off, and 100% had the right sign. So ωB97M-V missed our pass mark (tenfold, with differences under 50% off and 85% right in sign). No transition metal's rate was checked, nor the slowing at low pressure. These rates aren't in the simulation.", "Rh(hfac)(CO)2": {"fastest_at_400_°C": "Rh(hfac)(CO)2 → Rh(hfac)(CO) + CO", "log10 of a ceiling on the calculated channels' forward rate per second at 200, 300 and 400 °C": {"ωB97M-V": [-3.6, 0.2, 2.9], "PBE0-D3(BJ)": [-6.6, -2.2, 0.8], "r²SCAN-D4": [-8.3, -3.6, -0.4], "ωB97M(2)": [-6.4, -2.1, 1.0], "CCSD(T)": [-5.9, -1.6, 1.3]}}, "(CH3)3CNH2": {"fastest_at_400_°C": "(CH3)3CNH2 → CH3C(CH3)NH2 + CH3", "log10 of a ceiling on the calculated channels' forward rate per second at 200, 300 and 400 °C": {"ωB97M-V": [-17.9, -11.6, -7.0], "PBE0-D3(BJ)": [-16.1, -9.9, -5.6], "r²SCAN-D4": [-13.8, -7.9, -3.9], "ωB97M(2)": [-18.6, -12.3, -7.6], "CCSD(T)": [-18.3, -11.8, -7.1]}}}}, "simulated_growth": {"about": "Simulated every 25 °C. Growth is the metal's atoms a nm² in the last cycle, and counts from 0.15. It's unlimited, as in chemical vapour deposition, if it's over 30 or if a dose of the precursor by itself still deposits over a quarter as much after 200 to 1,900 s of it, on the shared steps, which lack any traps or routes that this cycle's add. That deposit may then still be changing, by tenfold or more. What one reactant deposits otherwise is named at about that share, and etching is a net loss of the metal. Such rates assume an endless supply of gas. Self-limited growth needn't be saturated, since the cycle may clear the residues that stop a reactant by itself. A window is where growth is self-limited, the metal's share of the deposit is within 9 at.% of the film's, the precursor doesn't go on depositing with its residues, and no foreign solid is named. One is named only if it's favoured at the end of every dose (in unlimited growth, of the precursor's), among the elements and the incomplete set of compounds, nearly all binary, that were calculated. The face also has to hold over one atom a nm² of each of its foreign elements, even if only in whole ligands, so a solid may be favoured within a window too. Of several, the one that gains most for each of its atoms is named, though another may be more stable. All four functionals put every checked deposition from a halide, a carbonyl or RuO4 too far uphill, by about half of its enthalpy's mean size, so a lack of growth, or etching, may be false even where they agree.", "doubt": "The precursor's carbon has no sink in the model's main runs, so any that stays shuts the face, and limits the growth by assumption. A lack of deposition by the precursor alone, or a window's upper end, is therefore no sign that it's stable. In the other limit, if its carbon can also become graphite with no barrier, which may be too easy, the precursor alone still stops up to 650 °C in rev-vdW-DF2. Other residues, or fragments that don't reach bare C, can still shut the face, so that is no sign of stability either.", "rev-vdW-DF2": {"outcomes": {"50 to 625 °C": "no growth of Rh, with solid C favoured", "650 °C": "self-limited growth, with solid C favoured"}, "°C": [100, 150, 200, 250, 300, 350, 400], "Rh in a cycle": [0, 0, 0, 0, 0, 0, 0], "Rh from the precursor alone, with no sink for its carbon": [0, 0, 0, 0, 0, 0, 0], "Rh from the precursor alone, if its residues can form solids, and its carbon graphite, with no barrier": [0, 0, 0, 0, 0, 0, 0], "C left in broken ligands by its first dose": [6.3, 7.3, 10, 12, 7.9, 7.4, 7.3], "at_400_°C_where_the_cycles_give_no_growth": {"left_on_each_nm2": {"CF*": 8.2, "C2*": 1.1, "N*": 0.36, "C*": 0.18}, "most_limiting_step": "(CH3)3CNH2* → CH3C(CH2)(CH3)NH2* + H*, in the dose and purge of (CH3)3CNH2. Its barrier on the bare face is 0.64 eV. Made ten times faster both ways, it raises the growth a few cycles later from 0.00061 to 0.0024, the most of 2 tried that pile up no residue. Over the last 20 of 200 more cycles the mean growth is 0.0022 with that haste, and 0.00054 without."}}, "r²SCAN+rVV10": {"outcomes": {"50 to 650 °C": "no growth of Rh, with solid C favoured"}, "°C": [100, 150, 200, 250, 300, 350, 400], "Rh in a cycle": [0, 0, 0, 0, 0, 0, 0], "Rh from the precursor alone, with no sink for its carbon": [0.015, 0.0063, 0, 0, 0, 0, 0], "Rh from the precursor alone, if its residues can form solids, and its carbon graphite, with no barrier": [0.026, 0.0074, 0, 0, 0, 0, 0], "C left in broken ligands by its first dose": [6.9, 7.1, 8.1, 12, 12, 7.8, 7.6], "at_400_°C_where_the_cycles_give_no_growth": {"left_on_each_nm2": {"CF*": 8.4, "N*": 1.5, "C2*": 1.0, "C*": 0.14}, "most_limiting_step": "None was confirmed. Making C2H2* → C2H2(g) ten times faster both ways raises the growth a few cycles later from 0.00032 to 0.038, the most of 24 tried that pile up no residue, but that gain fades. Over the last 20 of 200 more cycles the mean growth is 0.0026 with that haste, and 0.00035 without. No other step was followed so long."}}, "optB88-vdW": {"outcomes": {"50 to 525 °C": "no growth of Rh, with solid C favoured", "550 to 650 °C": "self-limited growth, with solid C favoured"}, "°C": [100, 150, 200, 250, 300, 350, 400], "Rh in a cycle": [0, 0, 0, 0, 0, 0, 0], "Rh from the precursor alone, with no sink for its carbon": [0, 0, 0, 0, 0, 0, 0], "Rh from the precursor alone, if its residues can form solids, and its carbon graphite, with no barrier": [0.0059, 0, 0, 0, 0, 0, 0], "C left in broken ligands by its first dose": [6.5, 8.0, 11, 11, 7.4, 7.2, 7.1], "at_400_°C_where_the_cycles_give_no_growth": {"left_on_each_nm2": {"CF*": 10, "N*": 0.79, "C2*": 0.13}, "most_limiting_step": "None was found within a few cycles, but making (CH3)3CNH2* → CH3C(CH2)(CH3)NH2* + H* ten times faster both ways helps later. Over the last 20 of 200 more cycles the mean growth is 0.0019 with that haste, and 0.00042 without. No other step was followed so long."}}, "RPBE": {"outcomes": {"50 to 125 °C": "no growth of Rh, with solid C favoured", "150 to 375 °C": "no growth of Rh", "400 to 650 °C": "no growth of Rh, with solid C favoured"}, "°C": [100, 150, 200, 250, 300, 350, 400], "Rh in a cycle": [0, 0, 0, 0, 0, 0, 0], "Rh from the precursor alone, with no sink for its carbon": [0, 0, 0, 0, 0, 0, 0], "Rh from the precursor alone, if its residues can form solids, and its carbon graphite, with no barrier": [0, 0, 0, 0, 0, 0, 0], "C left in broken ligands by its first dose": [0.51, 0.56, 0.65, 1.6, 1.7, 1.5, 1.4], "at_400_°C_where_the_cycles_give_no_growth": {"left_on_each_nm2": {"CF*": 5.8, "N*": 0.27}, "most_limiting_step": "The face is still slowly filling with C and F, of which the doses remove less than they bring."}}, "rev-vdW-DF2, if every adsorbate crowds every other": {"50 to 225 °C": "no growth of Rh, with solid C favoured", "250 to 375 °C": "no growth of Rh, with solid RhF3 favoured", "400 to 425 °C": "no growth of Rh", "450 to 650 °C": "no growth of Rh, with solid C favoured"}}, "one_simulated_cycle": {"about": "Cycle 14 of rev-vdW-DF2's simulation at 650 °C, on each nm². Only the largest amounts are given.", "doses": [{"dose": "Rh(hfac)(CO)2", "gases_given_off_less_taken_up": {"CO(g)": 0.61, "Rh(hfac)(CO)2(g)": -0.15, "H2(g)": 0.04, "C2H2(g)": 0.025, "HF(g)": 0.017}, "left_after_its_purge": {"C2*": 4.3, "CF*": 1.4, "C*": 1.0}}, {"dose": "(CH3)3CNH2", "gases_given_off_less_taken_up": {"H2(g)": 22, "C2H2(g)": 10, "(CH3)3CNH2(g)": -6.6, "HCN(g)": 6.6, "HF(g)": 0.9}, "left_after_its_purge": {"C2*": 4.3, "C*": 1.5, "CF*": 0.45}}]}, "simulated_window_up_to_400_°C": {"rev-vdW-DF2": "none", "r²SCAN+rVV10": "none", "optB88-vdW": "none", "RPBE": "none", "agreement": "No functional has one.", "rev-vdW-DF2, if every adsorbate crowds every other": "none"}}